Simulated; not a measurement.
{"formula": "Rb2NaU2O7", "space_group": "Cmcm", "property": "magnetic ground state among collinear orders", "method": {"name": "r²SCAN+U (U = 1 eV on uranium)", "program": "dft", "known_error": "On oxides and halides of Ce and uranium we have tested it on only two measured magnets, which are too few to give its error."}, "notes": ["The moments are spins alone, and a site's is that within a sphere whose radius is about 0.4 of its atom's shortest bond.", "A label such as U1 counts that element's sites, in the structure's order.", "The values with spin–orbit coupling rest on a further run, with no atom moved and the spins started along c. All the others leave it out. A small change in an actinide's spin doesn't show that the coupling matters little.", "The moments on uranium are the spins alone, without the orbital moment, which opposes the spin and is usually as large or larger. The real moments on uranium, and their order, may be quite different, or they may vanish.", "In our tests on UO₂, CeO₂ and CeF₃, the gap in r²SCAN+U was about 1 to 3 eV too narrow (against the measured gaps in Chen and Kaltsoyannis, J. Phys. Chem. C 126, 11426, 2022; Lukens et al., Chemical Science, 2023; and Itoh et al., Journal of Luminescence, 2009).", "With spin–orbit coupling a gap in r²SCAN+U is usually too narrow, so it needn't be nearer the real one than the gap without.", "With a U, an order of the f orbitals can distort a crystal far more than it really does."], "caution": "Some of these results are doubtful; see the notes after them.", "values": {"magnetic_order": "ferromagnetic", "net_moment_μB_per_formula_unit": 1.0, "magnetisation_T": 0.056, "site_moments_μB": {"U1": 0.84, "O1": -0.04}, "with_spin_orbit": {"sizes_of_spin_moments_μB": {"U": {"from": 0.02, "to": 0.78}}, "net_spin_moment_μB_per_formula_unit": 0.94}, "without_it_on_the_same_k_points": {"sizes_of_spin_moments_μB": {"U": {"from": 0.02, "to": 0.84}}, "net_spin_moment_μB_per_formula_unit": 1.0}}, "structure": {"cell": {"a": 6.106, "b": 22.563, "c": 6.095}, "sites": [["Rb", "4c", 0, 0.0585, 0.25], ["Rb", "4c", 0, 0.4411, 0.25], ["Na", "4c", 0, 0.2406, 0.25], ["U", "4c", 0, 0.6555, 0.25], ["U", "4c", 0, 0.8427, 0.25], ["O", "4c", 0, 0.5677, 0.25], ["O", "4c", 0, 0.7515, 0.25], ["O", "4c", 0, 0.9294, 0.25], ["O", "16h", 0.2428, 0.16, 0.5011]], "relaxed_in": "r²SCAN+U (U = 1 eV on uranium)", "starting_structure": "a calculated one from the Alexandria database"}, "ground_state": {"method": "r²SCAN+U", "program": "dft", "energy_above_hull_meV_per_atom": 66}, "notes_on_the_results": {"notes": ["By their coarse meshes of k-points, the list's energies can be several meV off.", "The crystal's relaxation began in space group I4/mmm with 12 atoms in the primitive cell, and didn't keep that symmetry.", "This is the lowest state found from 13 collinear starts. The list's distances and energies, per magnetic atom, are from rougher runs with fewer k-points, on the structure relaxed from parallel spins. With the full k-points, and relaxed only where that promised a gain, the best other state lies 327 meV per magnetic atom higher. The list leaves out further states, from −0.1 up. In the list, the states at −1.1, −0.8, −0.1 and 0 are metals. The atoms that count as magnetic here are half of the U.", "The electrons with a U may settle in several states, and this is the lowest that a search found in this cell. The orbitals with a U have less symmetry than the starting structure, and the atoms were free to follow."]}}